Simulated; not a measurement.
{"formula": "PdAs2", "space_group": "Pa-3", "property": "relaxed structure and formation energy", "method": {"name": "r²SCAN", "program": "dft", "known_error": "On compounds other than oxides and halides in our tests, it missed measured formation enthalpies by 0.06 eV per atom and volumes by 1.6% on average. Its competing phases and elements may have used one too. Put on one zero, their energies agreed within 0.13 meV per atom in nine of ten, but about one magnetic run in fifty ended in another state."}, "notes": ["A learned potential took the relaxation's first steps, and DFT finished it. No distortion of lower symmetry was looked for, except any that an order of spins or orbitals brings, so the crystal may be unstable against one.", "The hull is built from a list of measured and predicted phases of these elements, in the same method. Most of those were relaxed by a learned potential and then loosely by DFT, which in a few left the potential's cell as it was.", "In our tests the cohesive energies of 22 transition metals missed by 0.4 eV per atom on average, and a compound carries its elements' errors in proportion.", "The states at the Fermi level are averaged over about 0.1 eV."], "values": {"formation_energy_eV_per_atom": -0.345, "energy_above_hull_meV_per_atom": 0, "cohesive_energy_eV_per_atom": 3.63, "band_gap_eV": 0.0, "states_at_fermi_level_per_eV_per_atom": 0.15, "unenhanced_sommerfeld_coefficient_mJ_per_K2_per_mol_of_atoms": 0.34, "density_g_per_cm3": 7.77, "volume_Å3_per_atom": 18.26, "magnetic_order": "none", "dimensions_of_bonding": 3, "is_polar": false, "nearest_neighbours_Å": {"As–As": 2.42, "Pd–As": 2.52}, "neighbours": {"Pd": "6 As at 2.52 Å [PdAs₆ octahedron, angles 86 to 94°]", "As": "1 As at 2.42 Å and 3 Pd at 2.52 Å"}, "lowest_mixture_of_other_formulas": [{"formula": "PdAs3", "space_group": "Im-3", "share_of_atoms": 0.747, "formation_energy_eV_per_atom": -0.21, "structure_is_by_analogy": true}, {"formula": "Pd11As8", "space_group": "C2/c", "share_of_atoms": 0.253, "formation_energy_eV_per_atom": -0.36, "structure_is_by_analogy": true}], "energy_above_that_mixture_meV_per_atom": -97}, "measured": ["Measured at an unlisted temperature: a = 5.979 Å (Zeitschrift für anorganische und allgemeine Chemie, 1994; COD 9012346). The relaxed volume is 2.5% larger. In the measured cell, the relaxed fractional coordinates put every atom within 0.01 Å of its measured place.", "Measured: density 7.93 g/cm³ (pyrite, single crystal, calculated from the measured unit cell).", "Measured: density 7.935 g/cm³ (pyrite, 298 K).", "Measured: volume 17.87 Å³/atom (diffraction)."], "structure": {"cell": {"a": 6.028}, "sites": [["Pd", "4a", 0, 0, 0], ["As", "8c", 0.3841, 0.3841, 0.3841]], "relaxed_in": "r²SCAN", "before_relaxation": {"source": "a measured one from the Crystallography Open Database", "space_group": "Pa-3", "cell": {"a": 5.979}, "sites": [["Pd", "4a", 0, 0, 0], ["As", "8c", 0.3832, 0.3832, 0.3832]]}}, "notes_on_the_results": {"notes": ["Through its 6 As, Pd shares corners with 12 Pd (Pd–As–Pd 116°).", "The formation energy is relative to fcc Pd (ferromagnetic in r²SCAN, unlike the real metal; the moments lower that metal by about 10 meV per Pd atom) and black As (not its usual form).", "Another structure of this formula, one built by analogy with a form of NiAs₂, in space group Pbca, lies 9 meV per atom above the crystal.", "The relaxed crystal is itself among the listed phases, one from the Materials Project, and the Materials Project or the COD lists a sample in its space group.", "No lower state came from starting with parallel spins.", "It has no gap, as the valence and conduction bands overlap, by at least 0.45 eV."]}, "run_times": {"relaxation_and_ground_state": ["r²SCAN single point, 5 runs (12 atoms): from 9 s (128 k-points, light settings) to 17 s (432 k-points) on 4 vCPUs (AMD EPYC), summing to 59 s.", "r²SCAN relaxation (12 atoms, 250 k-points, 5 steps): 7 s on 16 vCPUs (AMD EPYC).", "r²SCAN single point with band energies, 2 runs (12 atoms, 250 k-points): 7 s (bands at 69 k-points) and 10 s (bands at 196 k-points) on 16 vCPUs (AMD EPYC).", "r²SCAN single point with band energies, 2 runs (12 atoms, 250 k-points): 10 s (bands at 15 k-points) and 13 s (bands at 26 k-points) on 4 vCPUs (AMD EPYC).", "Together these used 12 vCPU-minutes."]}}